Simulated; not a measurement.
{"formula": "Sr3ScRhO6", "space_group": "R-3c", "property": "core-level binding energy in X-ray photoemission", "of": {"line": "O 1s"}, "method": {"name": "HSE06 without the valence electrons' spin–orbit coupling, with a core electron taken out of one atom in a supercell of 44 atoms, and the valence electrons relaxed (ΔSCF)", "program": "dft", "known_error": "In our tests without moments, this calculation in HSE06 missed 25 measured lines of B to Ti by 0.45 eV on average, mostly on the low side."}, "notes": ["The hole leaves the supercell charged. The DFT code adds 0.55 eV for its periodic images, with the electrons' permittivity of 4.1 to 5.2 that it gives in r²SCAN.", "Counted from the valence band's top, an energy tells as much of that top as of the atom's charge, and a spectrum that is counted from the Fermi level would lie higher.", "The energies are the calculation's own, with no measured line to set their scale. In the supercell, the DFT code's search for a lower state of the electrons was off. Satellites, vibrations and surfaces are left out.", "The remaining notes are on the crystal's structure and ground state.", "In our tests on compounds of Rh, Ir, Pd, Pt or Au with oxygen or a halogen, the gap in r²SCAN was typically 30 to 50% narrower than HSE06's, which may itself be too wide."], "values": {"binding_energy_from_the_valence_band_top_eV": 527.41, "counted_from": "the valence band's top"}, "structure": {"cell": {"a": 9.681, "c": 11.036}, "sites": [["Sr", "18e", 0.3695, 0, 0.25], ["Sc", "6a", 0, 0, 0.25], ["Rh", "6b", 0, 0, 0], ["O", "36f", 0.0206, 0.1733, 0.381]], "relaxed_in": "r²SCAN", "starting_structure": "a calculated one from the Materials Project"}, "ground_state": {"method": "r²SCAN", "program": "dft", "energy_above_hull_meV_per_atom": 0, "magnetic_order": "none"}, "notes_on_the_results": {"notes": ["The same calculation in plain r²SCAN gives 528.98 eV. Part of that difference is the core's own, and alike in all of the element's crystals."]}, "run_times": {"this_property": ["HSE06 single point (22 atoms, 18 k-points): 17 s on 16 vCPUs (AMD EPYC).", "r²SCAN DFPT permittivity and Born charges with their ground state (22 atoms, 80 k-points, 80-point k-mesh for the density and further k-points of its own for the field's response): 12 s on 16 vCPUs (AMD EPYC).", "pydefect, image-charge correction: 1 s on 4 vCPUs (Intel Xeon).", "HSE06 ΔSCF core-level binding energy from a ground state and a spin-polarised core-hole run (44 atoms, 9 k-points): 17 min on 16 vCPUs (AMD EPYC).", "r²SCAN single point (22 atoms, 18 k-points): 4 s on 4 vCPUs (AMD EPYC).", "r²SCAN ΔSCF core-level binding energy from a ground state and a spin-polarised core-hole run (44 atoms, 9 k-points): 30 s on 16 vCPUs (AMD EPYC).", "Together these used 4.9 vCPU-hours."]}}